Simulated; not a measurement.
{"formula": "Cu3NbSe2S2", "space_group": "Cmm2", "property": "self-trapping of a carrier as a small polaron", "of": {"carrier": "hole"}, "method": {"name": "r²SCAN supercell at one k-point, searched from several distortions in PBEsol, with the carrier's self-interaction avoided by taking its energy from an orbital of the distorted, neutral cell and its forces from a run with a twentieth of it", "program": "VASP 6.6.1, with our DFT code for the permittivities", "known_error": "In 34 cases in oxides and halides, of which only three were free holes, it agreed with measurement on whether a carrier traps itself."}, "notes": ["A starting distortion around a single atom was calculated for Cu, Se and S, and for no other element.", "Only a few of the crystal's bonds and sites were distorted, so a trap elsewhere isn't ruled out.", "The remaining notes are on the crystal's structure and ground state.", "r²SCAN puts Cu's and Ag's filled d levels too high, so such a compound's gap is typically 0.6 to 1.1 eV too narrow, and can close."], "structure": {"cell": {"a": 7.763, "b": 8.004, "c": 5.568}, "sites": [["Cu", "2a", 0, 0, 0], ["Cu", "4c", 0.25, 0.25, 0.4815], ["Nb", "2a", 0, 0, 0.4952], ["Se", "4d", 0.2585, 0, 0.7445], ["S", "4e", 0, 0.2344, 0.2519]], "relaxed_in": "r²SCAN", "starting_structure": "a calculated one from the Materials Project"}, "values": {"trapping_energy_eV": 0.0}, "ground_state": {"method": "r²SCAN", "program": "our DFT code", "energy_above_hull_meV_per_atom": 0, "magnetic_order": "none"}, "notes_on_the_results": {"notes": ["The supercell has 48 atoms, and its images lie 9.8 Å apart. In that cell, at one mean-value k-point, away from Γ, VASP relaxed seven starting distortions with PBEsol, in which none bound the hole, and then the likeliest of them with r²SCAN. In r²SCAN, at that k-point, the undistorted cell's highest filled orbital is 60% on Cu, 23% on Se and 18% on S, counting only what lies within spheres about the atoms.", "No self-trapped hole was found. From the likeliest starting structure it spread too far to count as localised in both functionals, even when the forces that it exerts on the atoms were artificially increased. So the trapping energy is given as 0. A large polaron, wider than the cell, isn't ruled out."]}, "run_times": {"this_property": ["Our DFT code, r²SCAN single point (8 atoms, 48 k-points): 9 s on 4 vCPUs (AMD EPYC).", "Our DFT code, r²SCAN DFPT Γ-point phonons, permittivity and Born charges with their ground state (8 atoms, 96 k-points, further k-points of its own for the field's response): 42 s on 16 vCPUs (AMD EPYC)."]}}